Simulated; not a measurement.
{"formula": "SrCaZnP2", "space_group": "Cmc2_1", "property": "piezoelectric response", "method": {"name": "r²SCAN, from the Berry phases and stresses of strained cells, the Born charges and the vibrations at Γ, at 0 K", "program": "dft", "known_error": "In our tests of r²SCAN on three crystals like wurtzite, d₃₃ was 2 to 20% from the measured one, and a soft crystal's coefficients, or those whose electrons' and atoms' parts largely cancel, can be much further off."}, "notes": ["The coefficients are the independent ones of one domain, in Voigt's notation, with x along a and y in the plane of a and b. e is for a held strain, and d for a free crystal. Both change sign in the inverted crystal.", "The remaining notes are on the crystal's structure and ground state.", "The gap in r²SCAN is typically 20 to 30% too narrow, by our tests."], "values": {"largest_longitudinal_e_C_per_m2": 1.09, "largest_longitudinal_d_pC_per_N": 27.8, "largest_shear_d_pC_per_N": 37.2, "size_of_hydrostatic_d_pC_per_N": 8.4, "largest_longitudinal_g_mV_m_per_N": 148, "largest_thickness_coupling_k2_percent": 11.0, "largest_shear_thickness_coupling_k2_percent": 17.8, "largest_clamped_film_e31f_C_per_m2": 1.38, "largest_harvesting_figure_GPa": 11.6, "e_C_per_m2": {"e15": 0.15, "e24": 0.39, "e31": 0.13, "e32": 0.72, "e33": -1.09}, "d_pC_per_N": {"d15": 3.3, "d24": 11.7, "d31": 2.1, "d32": 17.3, "d33": -27.8}, "elastic_constants_GPa": {"C11": 132, "C12": 39.0, "C13": 29.7, "C22": 101, "C23": 39.6, "C33": 65.9, "C44": 33.5, "C55": 44.3, "C66": 49.5}}, "structure": {"cell": {"a": 4.147, "b": 16.181, "c": 6.949}, "sites": [["Sr", "4a", 0, 0.203, 0], ["Ca", "4a", 0, 0.028, 0.3146], ["Zn", "4a", 0, 0.4083, 0.1597], ["P", "4a", 0, 0.1625, 0.5717], ["P", "4a", 0, 0.4419, 0.5216]], "relaxed_in": "r²SCAN", "starting_structure": "a calculated one from the Open Quantum Materials Database"}, "ground_state": {"method": "r²SCAN", "program": "dft", "energy_above_hull_meV_per_atom": 0, "magnetic_order": "none"}, "notes_on_the_results": {"notes": ["The longitudinal e is largest in size along c, at −1.09 C/m². Of that, −0.22 comes from the electrons with the atoms held, and −0.87 from the atoms' shifts, to which the vibration at 221 cm⁻¹ (72% P and 19% Ca, by kinetic energy) gives −0.64.", "A plate's most nearly longitudinal thickness vibration has a coupling k² of up to 11.0%, with the plate's normal along c. Along it, the static permittivity with the cell held is 16.4, and the stiffness against stretching is 66 GPa. A shear thickness vibration's k² is up to 17.8%, with the normal along (x, y, z) = (0.00, 0.52, 0.86). Its motion is along (x, y, z) = (0.00, 0.75, −0.66), with an e of 0.83 C/m² in size and a stiffness at zero field of 22.0 GPa. The static permittivity along that normal is 16.3.", "In a film that its substrate holds in the plane, the transverse coefficient e₃₁,f, which is the charge on its faces for a stretch in the plane, is up to 1.38 C/m² in size, with the film's normal along c. With that normal, e₃₁,f is +1.38 C/m² for a stretch along (x, y, z) = (0.00, 1.00, 0.00), against +0.62 for one across that. Of the +1.38, +0.17 comes from the electrons with the atoms held, and +1.21 from the atoms' shifts, to which the vibration at 221 cm⁻¹ (72% P and 19% Ca, by kinetic energy) gives +0.71. The harvesting figure e₃₁,f²/ε is up to 11.6 GPa, with the normal along c, where the film's relative permittivity is 18.5.", "In size, the largest longitudinal d is 27.8 pC/N, along c. The largest voltage coefficient g of a plate with electrodes on its faces, which is d over the free crystal's permittivity, both along its normal, is 148 mV m/N, along c. The largest shear coefficient of any cut is 37.2 pC/N in size, with the field along (x, y, z) = (0.00, 0.55, 0.84), and the shear in a plane that contains the field. The hydrostatic coefficient, which is the polarisation that an equal pressure on all sides gives, is 8.4 pC/N in size. For a field along the polar axis, in whichever sense gives the larger result, the least of the three principal strain coefficients is −17.3 pC/N."]}, "run_times": {"this_property": ["r²SCAN DFPT Γ-point phonons, permittivity and Born charges with their ground state (10 atoms, 135 k-points, 288-point k-mesh for the density and further k-points of its own for the field's response): 73 s on 16 vCPUs (AMD EPYC).", "r²SCAN single point with Berry-phase polarisation (10 atoms, 320 k-points): 23 s on 4 vCPUs (AMD EPYC).", "r²SCAN single point with Berry-phase polarisation, 6 runs (10 atoms, 320 k-points): 12 to 20 s each on 16 vCPUs, summing to 97 s.", "Together these used 47 vCPU-minutes."]}}